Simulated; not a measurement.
{"material": "amorphous Ta₇₂Si₁₇Ba₁₁ oxide", "family": "optical oxide films and glasses", "design": {"base": "Ta", "second": "Ba", "second_percent": 11, "third": "Si", "third_percent": 17, "fourth": null, "fourth_percent": 0}, "nominal_atomic_percent": {"Ba": 3.38, "O": 69.23, "Si": 5.23, "Ta": 22.15}, "method": "One cell of this glass, which learned potentials quenched from the melt and DFT then relaxed. One cell's values scatter about the glass's. Springs kept the hot anions from pairing. So fast a quench leaves more disorder than a real glass has, and the composition may really crystallise or unmix. VASP then calculated the cells in r²SCAN+rVV10 at one k-point, without spin. A cell counts as relaxed if no force is over 0.15 eV/Å. A learned potential proposes how the ions follow a strain or a field, and directions in which it slides are pinned. That can leave one cell's modulus a fifth too high. The moduli are Voigt's averages, an upper bound. Neighbours are counted within 1.32 times the cation's usual distance to its three nearest anions, and their means are over the cations. The mean bond length averages each kind of bond's median. The formation energy is from the elements' crystals and molecules, whose runs had their own cutoff and k-meshes, with no correction. The electrons' responses are plain r²SCAN's. The spectrum is of independent electrons on a finer mesh, with the empty bands raised by HSE06's shift. Tauc's line is fitted where α is 30,000 to 200,000 per cm, and no gap is given where it ends well below the cells' lowest transitions. The index is at 633 nm, from ε∞ in a finite field, with that spectrum's dispersion.", "check_against_measurements": {"summary": "Against measurements on dense films and bulk glasses of oxides and oxynitrides, this method's mean error, and its root-mean-square error in a change, were: density 1% low and 5% (45 cases); Young's modulus 18% low and 21% (29 cases); index 1% high and 3% (34 cases); dielectric constant κ 3% low and 37% (76 cases); Tauc gap 13% low and 23% (31 cases, and 1 with no value). Over amorphous materials of all sorts, they were 1% high and 2% for 50 bond lengths, and 1% high and 13% for 53 coordination numbers. No formation energy or thermal conductivity was compared.", "properties": {"density": {"bar": "met", "least_change_taken_as_resolved": "12%"}, "Young's modulus": {"bar": "missed, with an error in a change of 21% (23% among films), against a bar of 11% and 64% for predicting no change", "least_change_taken_as_resolved": "26%"}, "refractive index": {"bar": "missed, with an error in a change of 4.1% among films, against a bar of 3.5% and 19% for predicting no change", "least_change_taken_as_resolved": "7%"}, "dielectric constant κ": {"bar": "missed, with an error in a change of 37% (45% among films), against a bar of 15% and 90% for predicting no change", "least_change_taken_as_resolved": "57%"}, "Tauc gap": {"bar": "missed, with an error in a change of 23%, against a bar of 9% and 39% for predicting no change", "least_change_taken_as_resolved": "26%"}, "mean bond length": {"bar": "missed, with an error in a change of 2.7% among films, against a bar of 2% and 22% for predicting no change", "least_change_taken_as_resolved": "4%"}, "mean coordination number": {"bar": "missed, with an error in a change of 13% (15% among films), against a bar of 10% and 69% for predicting no change", "least_change_taken_as_resolved": "17%"}}}, "atoms_in_the_cell": {"Ba": 4, "O": 69, "Si": 5, "Ta": 22}, "density_g_per_cm3": 6.602, "youngs_modulus_gpa": 74.849, "mean_coordination": 5.839, "mean_bond_length_angstrom": 2.104, "formation_energy_ev_per_atom": -3.092, "bulk_modulus_gpa": 62.276, "shear_modulus_gpa": 28.795, "failures": [], "structure_from_the_learned_potential": {"cubic_cell_side_angstrom": 11.412, "positions_angstrom": {"Ba": [[11.051, 10.637, 5.334], [10.147, 1.429, 9.933], [2.643, 1.13, 7.626], [3.349, 4.429, 4.725]], "O": [[8.01, 0.403, 8.984], [2.186, 6.697, 7.445], [8.251, 4.21, 3.192], [4.718, 6.107, 2.154], [4.148, 1.979, 5.558], [2.146, 2.423, 2.214], [5.721, 2.499, 8.402], [10.15, 1.953, 3.056], [11.372, 8.556, 7.258], [5.597, 3.477, 1.674], [0.477, 8.011, 1.836], [4.618, 8.817, 7.08], [6.039, 0.082, 6.842], [2.873, 7.543, 0.813], [0.66, 8.956, 10.641], [11.217, 3.963, 1.566], [0.028, 5.952, 8.648], [8.02, 4.633, 7.288], [10.334, 6.083, 3.3], [7.032, 9.112, 10.357], [7.045, 2.357, 5.308], [9.863, 9.503, 9.289], [1.391, 6.295, 5.158], [2.142, 6.127, 2.848], [5.738, 4.403, 6.428], [3.316, 10.273, 0.34], [2.252, 10.685, 5.861], [6.193, 8.113, 4.844], [4.195, 1.35, 0.748], [1.494, 1.661, 11.366], [4.504, 8.504, 9.898], [1.376, 4.153, 7.034], [7.713, 10.375, 5.136], [0.319, 1.619, 6.152], [2.93, 11.372, 3.123], [7.473, 8.951, 7.465], [0.357, 3.891, 4.36], [2.782, 4.775, 0.826], [10.005, 0.617, 0.761], [5.01, 11.186, 9.527], [6.82, 9.681, 2.775], [9.451, 3.519, 5.222], [4.921, 10.568, 4.92], [7.657, 4.843, 0.667], [2.786, 6.38, 9.768], [3.961, 8.469, 3.533], [10.396, 5.475, 6.547], [9.275, 10.903, 3.121], [1.135, 10.704, 1.466], [10.387, 3.338, 7.984], [0.448, 11.309, 8.485], [6.994, 2.429, 11.068], [8.9, 8.419, 3.694], [5.512, 1.224, 3.168], [3.496, 4.029, 8.478], [8.874, 4.033, 9.935], [1.418, 8.914, 4.076], [8.263, 6.116, 5.058], [2.272, 9.176, 8.544], [8.772, 6.785, 9.026], [4.94, 6.343, 8.104], [7.825, 1.439, 2.08], [1.131, 3.98, 10.258], [10.697, 7.627, 5.107], [7.073, 6.818, 2.51], [6.026, 4.697, 4.112], [6.35, 4.709, 9.823], [6.211, 11.246, 0.517], [5.326, 8.598, 1.056]], "Si": [[7.448, 3.962, 10.751], [8.144, 9.857, 3.664], [9.357, 7.0, 4.313], [9.325, 0.836, 2.137], [3.191, 6.165, 1.575]], "Ta": [[6.603, 4.961, 2.28], [10.198, 3.807, 3.306], [5.72, 8.103, 2.817], [6.104, 1.616, 1.285], [11.223, 3.353, 6.23], [9.471, 5.021, 8.368], [5.228, 9.867, 11.087], [6.139, 9.42, 6.115], [6.3, 0.752, 8.595], [8.267, 8.598, 9.108], [3.085, 10.032, 4.358], [5.324, 4.482, 8.238], [1.664, 9.056, 0.747], [1.41, 3.448, 0.757], [3.665, 7.754, 8.456], [0.379, 6.748, 6.712], [5.633, 1.123, 5.003], [1.843, 5.073, 8.889], [7.474, 4.278, 5.341], [0.712, 7.214, 3.558], [0.452, 9.539, 8.825], [2.547, 0.707, 1.312]]}}, "structure_relaxed_by_dft": {"cubic_cell_side_angstrom": 11.325, "positions_angstrom": {"Ba": [[10.9, 10.677, 5.399], [10.221, 1.403, 9.72], [3.099, 0.383, 7.559], [3.299, 4.32, 4.77]], "O": [[7.872, 0.407, 8.917], [2.224, 6.715, 7.445], [8.122, 4.196, 3.222], [4.754, 6.058, 1.989], [4.171, 1.902, 5.562], [2.066, 2.386, 2.195], [5.575, 2.369, 8.556], [10.103, 2.016, 2.967], [11.307, 8.395, 7.226], [5.55, 3.386, 1.785], [0.202, 7.567, 1.558], [4.666, 8.754, 7.167], [5.889, 0.053, 6.821], [2.825, 7.51, 0.878], [0.709, 8.857, 10.595], [11.117, 4.042, 1.521], [11.316, 5.95, 8.614], [7.959, 4.615, 7.244], [10.096, 6.062, 3.198], [6.923, 9.061, 10.333], [7.016, 2.387, 5.179], [9.82, 9.486, 9.301], [1.631, 6.534, 5.019], [2.109, 5.847, 2.704], [5.671, 4.24, 6.414], [3.147, 10.21, 0.308], [2.041, 10.073, 5.669], [6.286, 8.248, 4.822], [4.135, 1.282, 0.769], [1.444, 1.664, 11.236], [4.48, 8.293, 9.988], [1.263, 4.532, 6.817], [7.546, 10.613, 5.044], [0.441, 1.722, 6.021], [2.875, 11.216, 3.055], [7.561, 8.942, 7.402], [0.32, 4.088, 4.285], [2.876, 4.676, 0.657], [9.898, 0.681, 0.65], [4.882, 11.013, 9.407], [6.869, 9.68, 2.675], [9.382, 3.501, 5.175], [4.754, 10.41, 4.908], [7.601, 4.765, 0.704], [2.74, 6.299, 9.765], [3.991, 8.139, 3.659], [10.242, 5.546, 6.49], [9.28, 10.896, 3.08], [0.946, 10.657, 1.422], [10.365, 3.373, 7.906], [0.495, 11.145, 8.278], [6.91, 2.415, 10.921], [8.863, 8.53, 3.904], [5.483, 0.924, 3.203], [3.348, 3.955, 8.34], [8.832, 4.004, 9.857], [1.498, 8.743, 3.27], [8.179, 6.142, 5.061], [2.343, 9.139, 8.522], [8.664, 6.766, 9.035], [4.897, 6.209, 8.061], [7.768, 1.454, 2.033], [1.019, 3.942, 10.165], [10.752, 7.525, 4.947], [7.115, 6.819, 2.49], [5.94, 4.849, 4.133], [6.265, 4.688, 9.764], [6.247, 0.043, 0.148], [5.167, 8.8, 1.256]], "Si": [[7.407, 3.975, 10.652], [8.091, 9.942, 3.665], [9.265, 7.019, 4.302], [9.287, 0.888, 2.064], [3.201, 6.062, 1.468]], "Ta": [[6.512, 4.978, 2.29], [10.087, 3.875, 3.214], [5.777, 8.089, 2.908], [5.944, 1.544, 1.509], [11.113, 3.406, 6.139], [9.426, 5.085, 8.325], [5.017, 9.769, 10.997], [6.132, 9.502, 6.223], [6.326, 0.965, 9.601], [8.21, 8.596, 9.12], [3.073, 9.765, 4.19], [5.216, 4.299, 8.207], [1.456, 8.891, 0.948], [1.403, 3.443, 0.734], [3.677, 7.624, 8.429], [0.477, 6.645, 6.55], [5.697, 1.034, 5.136], [1.773, 5.047, 8.838], [7.408, 4.295, 5.338], [0.683, 6.985, 3.336], [0.481, 9.397, 8.773], [2.419, 0.633, 1.278]]}}, "run_times": ["melt and quench on the learned potential PET-MAD-S 1.6 (with VASP's single points, to correct its pressure), 6 runs (98 to 101 atoms): 6,526 to 12,506 s each on 4 vCPUs (AMD EPYC).", "r²SCAN+rVV10 relaxation in VASP, 6 runs (98 to 101 atoms): 484 to 3,334 s each on 16 vCPUs (AMD EPYC).", "r²SCAN response to a field in VASP, 4 runs (98 to 101 atoms): 1,984 to 3,487 s each on 16 vCPUs (AMD EPYC).", "r²SCAN response to a field in VASP (again, by damped steps, as the Born charges had missed their sum rule) (98 atoms): 5,120 s on 16 vCPUs (AMD EPYC).", "r²SCAN+rVV10 force constants in VASP, 4 runs (98 to 101 atoms): 540 to 786 s each on 16 vCPUs (AMD EPYC, Intel Xeon).", "r²SCAN+rVV10 elastic constants in VASP, 6 runs (98 to 101 atoms): 887 to 2,064 s each on 16 vCPUs (AMD EPYC, Intel Xeon).", "HSE06 levels in VASP, 4 runs (98 to 101 atoms): 216 to 455 s each on 16 vCPUs (AMD EPYC, Intel Xeon).", "r²SCAN optical spectrum in VASP, 4 runs (98 to 101 atoms): 561 to 1,058 s each on 16 vCPUs (AMD EPYC, Intel Xeon)."]}